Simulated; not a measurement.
{"formula": "CaMgAgGa2", "space_group": "I-4m2", "property": "electric field gradients and quadrupole couplings", "method": {"name": "r²SCAN", "program": "dft", "known_error": "In our tests on 74 crystals, 83 quadrupole couplings of various elements lay typically 10% from the measured ones, and within 25% four times in five, though small ones can be far off."}, "notes": ["The gradients are for atoms at rest. Vzz is the tensor's principal value of largest size. A coupling is the size of eQVzz/h, for the isotope's tabulated quadrupole moment Q (Stone, IAEA, INDC(NDS)-0833, 2021)."], "caution": "Some of these results are doubtful; see the notes after them.", "values": {"sites": {"Ca": {"Vzz_1e21_V_per_m2": 1.38, "asymmetry": 0.0, "isotope": "43Ca", "quadrupole_coupling_size_MHz": 1.36, "highest_NQR_line_MHz": 0.291}, "Mg": {"Vzz_1e21_V_per_m2": -0.62, "asymmetry": 0.0, "isotope": "25Mg", "quadrupole_coupling_size_MHz": 3.0, "highest_NQR_line_MHz": 0.899}, "Ag": {"Vzz_1e21_V_per_m2": -4.16, "asymmetry": 0.0}, "Ga": {"Vzz_1e21_V_per_m2": -4.37, "asymmetry": 0.54, "Vzz_axis": "along c (towards a neighbouring Ga)", "isotope": "69Ga", "quadrupole_coupling_size_MHz": 18.1, "highest_NQR_line_MHz": 9.46}}}, "structure": {"cell": {"a": 4.195, "c": 11.923}, "sites": [["Ca", "2a", 0, 0, 0], ["Mg", "2c", 0, 0.5, 0.25], ["Ag", "2d", 0, 0.5, 0.75], ["Ga", "4e", 0, 0, 0.396]], "relaxed_in": "r²SCAN", "starting_structure": "a calculated one from the Alexandria database"}, "ground_state": {"method": "r²SCAN", "program": "dft", "energy_above_hull_meV_per_atom": 100, "magnetic_order": "none"}, "notes_on_the_results": {"notes": ["By Löwdin's projections, Ga's p orbital along the axis of Vzz holds 0.96 electrons, and the two across it 0.94 each on average. These counts move charge from anions to cations, so they compare only between sites with like neighbours, and to about 0.03 electron. In our tests an imbalance of under 0.2 electron followed the gradient poorly.", "At Ca, Mg and Ag, a coarser mesh of k-points may change the gradient by up to a quarter, or by 0.04 × 10²¹ V/m² where it is small."]}, "run_times": {"this_property": ["r²SCAN single point with electric field gradients, 2 runs (5 atoms): 45 s (1,944 k-points) and 78 s (4,000 k-points) on 4 vCPUs (Intel Xeon).", "r²SCAN single point (5 atoms, 864 k-points): 24 s on 4 vCPUs (Intel Xeon).", "Together these used 9.8 vCPU-minutes."]}}